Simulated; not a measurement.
{"formula": "ZnIn6Sn2", "space_group": "C2/m", "property": "Mössbauer parameters", "of": {"nucleus": "119Sn"}, "method": {"name": "r²SCAN", "program": "dft", "known_error": "In our tests its isomer shifts missed 27 measured ones by 0.12 mm/s on average, and its splittings were typically a quarter off, and too large for tin(II)."}, "notes": ["The parameters are for atoms at rest. Velocities are for the γ ray of 23.87 keV. The splitting has the sign of eQVzz, for the excited level's tabulated quadrupole moment Q of −132 mb (Stone, IAEA, INDC(NDS)-0833, 2021).", "The isomer shift is against CaSnO₃ or SnO₂, from the density at the nucleus by a straight line that is fitted to the measured shifts of 27 sites. How well it ranks similar crystals hasn't been tested.", "Spin–orbit coupling is left out, which can move the gradients at and beside In and Sn. In our tests it moved some heavy elements' by next to nothing, and Bi's in Bi₂Se₃ by over half.", "The remaining notes are on the crystal's structure and ground state.", "r²SCAN puts grey tin, the reference for Sn, about 0.1 eV per atom too far below white tin, the metal (against the real difference in Mehl et al., arXiv:2010.07168). So a metal's formation energy can be about 0.1 eV too high for each Sn atom, as our fit to measured intermetallics also finds, with a wide scatter. That changes its energy above the hull only where elemental Sn is a competing phase."], "structure": {"cell": {"a": 16.792, "b": 3.312, "c": 8.343, "beta": 98.93}, "sites": [["Zn", "2a", 0, 0, 0], ["In", "4i", 0.0927, 0, 0.6236], ["In", "4i", 0.2317, 0, 0.3293], ["In", "4i", 0.3381, 0, 0.0345], ["Sn", "4i", 0.4371, 0, 0.7298]], "relaxed_in": "r²SCAN", "starting_structure": "a calculated one from the Alexandria database"}, "values": {"sites": {"Sn": {"isomer_shift_mm_per_s": 2.68, "quadrupole_splitting_mm_per_s": 0.47, "Vzz_1e21_V_per_m2": -5.4, "asymmetry": 0.52, "Vzz_axis": "at 35° to its shortest bond (to Zn)"}}}, "ground_state": {"method": "r²SCAN", "program": "dft", "energy_above_hull_meV_per_atom": 87, "magnetic_order": "none"}, "notes_on_the_results": {"notes": ["By Löwdin's projections, Sn's valence shell holds 1.60 s and 2.57 p electrons, of which the p orbital along the axis of Vzz holds 0.96 electrons, and the two across it 0.80 each on average. These counts move charge from anions to cations, so they compare only between sites with like neighbours, and to about 0.03 electron. In our tests an imbalance of under 0.2 electron followed the gradient poorly. In a few test crystals an s electron was worth about +3.6 mm/s of shift, and a p electron −0.4."]}, "run_times": {"this_property": ["r²SCAN single point with electric field gradients, 2 runs (9 atoms): 26 s (960 k-points) and 56 s (2,000 k-points) on 16 vCPUs (AMD EPYC).", "r²SCAN single point (9 atoms, 450 k-points): 17 s on 16 vCPUs (AMD EPYC).", "Together these used 26 vCPU-minutes."]}}